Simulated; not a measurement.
{"series": "Guests put into the same voids of amorphous Ti₃₇Al₂₇C₃₆, in which only the guest changes", "guest": "In", "host": "amorphous Ti₃₇Al₂₇C₃₆", "what": "One extra In atom, put in turn into each cell's roomiest void and the roomiest that lies 4.5 Å or more from that, and the lowest way that was found out of the place in which it comes to rest. That can be the site of a host atom, which it has pushed away. These are single hops, often uphill or with neighbours moving too, and not a path across the film.", "method": "Plane-wave PAW DFT in our DFT code, in neutral cells at the host's own lattice, with a Gaussian smearing of 0.1 eV and no vibrational terms. r²SCAN relaxed the atoms to about 0.025 eV/Å, and ran climbing-image elastic bands to 0.06, at the one k-point (¼, ¼, ¼) and without the program's default test that a top has only one unstable direction. Its energies are single points with a search for lower electronic states, on a shifted 2×2×2 mesh, with a smooth cutoff centred on 510 eV, and are extrapolated to no smearing. PBEsol and RPBE have the same structures, scaled to the host's volume in that functional, with no relaxation or search of their own, so a very low barrier can come out negative. They start from r²SCAN's state, or for a foreign guest from V to Ni afresh, with a moment on it.", "search": "The learned potential PET-MAD-S 1.6 let the guest fall, up to six times, to any lower state that it found within 2 Å or behind a barrier under 0.3 eV. It then pulled it in up to 16 directions until it rested in a well 2 Å or more away, and relaxed up to six of those paths. r²SCAN ran up to four of the lowest. From r²SCAN's start, another learned potential then made bands to up to 32 points around the guest, and r²SCAN ran up to three of the lowest. Where r²SCAN met a lower start, both searches proposed again from there, for up to six rounds in all. r²SCAN's lowest band from the last start that moves the guest 1.8 Å or more is given, with any that ends in a well preferred.", "definitions": "The solution energy is the cell's with the guest, less the host's and that of an atom of the guest's element. Where the host relaxed to a lower state once the guest was taken out, that state is the reference (host_settled_by_eV). The barrier is the path's top over its start, and the top over the element is the sum of those two. Any settling of the glass along the path counts in its top and end. Where the guest's resting place includes the chief moves of a still lower state, which the same cell reached once a guest was taken out in another run, that one is the reference (host_settled_in_another_run_by_eV). An element's reference is its crystal, relaxed in each functional: body-centred tetragonal In. A rate is (kT/h) exp(−barrier/kT), with that prefactor assumed, for a guest that is already at the start. It ignores the hop back, and so is no rate of diffusion. Neighbours lie within 0.45 Å of the sum of the two covalent radii. Charges and volumes are Bader's, and are null where the program warned of unstable basins at or beside the guest, and for Be, whose charges proved erratic. Moments are Hirshfeld's, and in a host that is otherwise no magnet a small one on the cell alone may be an artefact. atoms_near lists those within 3.6 Å of the guest, by their x, y and z from it in Å. band is at the one k-point, and gives each image's distance of the guest from its start in Å, and its energy in eV. Of the other bands, an unfinished one was usually stopped as too high, so its top is no saddle, and one to no well ends under 0.05 eV below its top. band's_warnings are the program's own codes. estimated_change_at_a_relaxed_volume_eV comes from the pressures and the bulk modulus, and isn't included in any value.", "lab_check": "This missed its check. It rests on three loose measurements of Cu's activation energy, with a mark of 25% on average. The last probably includes the energy of solution, and our mean top over the element is 58% under it. We found no value that we could use for amorphous Ta–N, Ta–Si–N, Ti–Si–N, W–N or a carbide. In 32 scored cases in metallic glasses the same barrier was on average 53% off, and too low in all. So these single hops' barriers and rates shouldn't be taken for those of long-range diffusion. No solution energy was checked.", "known_errors": "Sites differ, so in nitrides and carbides a case's mean solution energy has a standard error of about 0.24 eV (34% of its typical size), and its mean barrier one of 0.23 eV (18%). In other hosts those are 0.16 eV (26%) and 0.18 eV (16%). A missed path leaves a barrier too high, and a missed site leaves a solution energy too high and usually its barrier too low. A settling of the glass that no run exposed counts as binding, and leaves a solution energy too low. The later rounds of the search lowered the first round's top by over 0.1 eV in 161 of 791 voids. In 5% of hops the motion across the top is chiefly the host's, so the barrier of the guest's own step may differ. In 15 cases, a search twice as hard from another seed moved 90 solution energies by a mean of 0.24 eV (31% of their mean size): 22 down and 14 up by over 0.1 eV, and at worst by 2.0. It moved 88 barriers by a mean of 0.29 eV (22% of their mean size): 22 down and 24 up by over 0.1 eV, and at worst by 2.5. It moved those 15 cases' mean barriers by a mean of 0.16 eV (12% of their mean size). Going from the one k-point to the mesh moved 1309 barriers of voids and vacancies by a mean of 0.05 eV (5% of their mean size), and a 3×3×3 mesh then moved 16 voids' barriers by a mean of 0.02 eV (1% of their mean size). VASP's r²SCAN, on the same structures, differed from 23 barriers by a mean of 0.005 eV (0.5% of their mean size). The test of a top's order left 13 voids' barriers unchanged, 12 of them in metallic glasses. Three more, in trial cells of nitrides, gave no comparison, as the repeat found a lower start. No larger cell was tried.", "the_host": {"cells": "3 periodic cells with no surface, chosen from four or five for a low energy and no strong Bragg peak, though so small a cell can be partly ordered or demixed. Learned potentials quenched them from the melt (NEP89, under 1 GPa, at about 8 and 10 K/ps; PET-MAD-S 1.6 at about 200 K/ps). The learned PET-MAD-S 1.6 annealed each briefly and kept whichever of 550 or more local disturbances, swaps of unlike atoms among them, lowered it, and r²SCAN relaxed it to about zero stress. Such a glass can still settle further, and a deposited film can be more porous, less pure or crystalline.", "atoms_in_a_cell": {"Al": 30, "C": 40, "Ti": 40}, "in_r²SCAN_without_spin": {"density_g_cm3": 3.9, "one_cell's_rough_bulk_modulus_GPa": 140, "states_at_the_Fermi_level_per_eV_and_atom": 0.38}}, "over_the_voids": {"solution_energy_eV": {"count": 6, "mean": {"PBEsol": 1.11, "RPBE": 1.4}, "r²SCAN's_range": [0.19, 2.33], "r²SCAN's_standard_error": 0.29, "methods'_agreement_beyond_0.05_eV": {"on_each_member's_sign": {"agree": 5, "disagree": 1}, "on_each_pair's_order": {"agree": 13, "disagree": 0, "too_close_to_tell": 2}}}, "barrier_eV": {"count": 6, "mean": {"r²SCAN": 1.27, "PBEsol": 1.26, "RPBE": 1.18}, "r²SCAN's_range": [0.66, 1.74], "r²SCAN's_standard_error": 0.21, "methods'_agreement_beyond_0.05_eV": {"on_each_member's_sign": {"agree": 6, "disagree": 0}, "on_each_pair's_order": {"agree": 12, "disagree": 0, "too_close_to_tell": 3}}}, "top_over_the_element_eV": {"count": 6, "mean": {"r²SCAN": 2.52, "PBEsol": 2.37, "RPBE": 2.58}, "r²SCAN's_range": [1.78, 3.98], "r²SCAN's_standard_error": 0.33, "methods'_agreement_beyond_0.05_eV": {"on_each_member's_sign": {"agree": 6, "disagree": 0}, "on_each_pair's_order": {"agree": 14, "disagree": 1}}}}, "voids": [{"cell": 1, "doubts": ["Some of these results are doubtful; see the notes after them."], "solution_energy_eV": {"r²SCAN": 0.19, "PBEsol": -0.09, "RPBE": 0.38}, "barrier_eV": {"r²SCAN": 1.72, "PBEsol": 1.84, "RPBE": 1.7}, "top_over_the_element_eV": {"r²SCAN": 1.91, "PBEsol": 1.75, "RPBE": 2.07}, "end_over_start_eV": {"r²SCAN": 0.12, "PBEsol": 0.19, "RPBE": 0.16}, "log10_of_the_hop's_rate_per_s": {"100 °C": {"r²SCAN": -10.3, "PBEsol": -12.0, "RPBE": -10.0, "spread": 2.0}, "400 °C": {"r²SCAN": 0.3, "PBEsol": -0.7, "RPBE": 0.5, "spread": 1.2}}, "in_r²SCAN": {"start's_distance_from_the_void_Å": 1.7, "at_the_start": {"neighbours": {"Al": {"count": 3, "shortest_Å": 2.66, "mean_Å": 2.71}, "Ti": {"count": 5, "shortest_Å": 2.8, "mean_Å": 2.89}}, "charge_e": null, "moment_μB": 0.0, "atoms_near": "Al 2.61 0.49 -0.12; Al -2.63 0.48 -0.31; Al -0.75 -2.36 1.26; Ti -0.82 2.67 -0.21; Ti 1.66 -1.39 1.78; Ti -1.19 0.07 -2.57; C 2.35 -1.60 -0.21; Ti 0.67 -2.36 -1.64; Ti 1.06 2.11 -1.97; Al -2.55 0.12 2.23; C -0.11 2.66 2.17; Al -2.46 -2.11 -1.20; C 2.92 0.31 2.02; C -1.17 2.39 -2.40"}, "host_atoms_displaced_over_1_Å_at_the_start": {"Al": 2}, "rise_in_the_cell's_pressure_on_insertion_GPa": 1.56, "estimated_change_at_a_relaxed_volume_eV": {"solution_energy": -0.06, "barrier": -0.08}, "at_the_top": {"neighbours": {"Al": {"count": 4, "shortest_Å": 2.46, "mean_Å": 2.76}, "C": {"count": 1, "shortest_Å": 2.43, "mean_Å": 2.43}, "Ti": {"count": 5, "shortest_Å": 2.65, "mean_Å": 2.8}}, "charge_e": null, "moment_μB": 0.0, "atoms_near": "C 1.86 -1.52 0.34; Al -1.07 -0.23 2.20; Al 2.39 0.65 0.48; Ti -1.67 0.13 -2.05; Ti 0.22 -2.42 -1.18; Ti 0.63 2.23 -1.48; Ti -1.17 2.60 0.48; Al -2.92 0.33 0.43; Ti 1.32 -1.32 2.36; Al 1.20 0.07 -2.83; C -1.60 2.41 -1.84; C -1.55 -2.06 -2.29"}, "moving_most_across_the_top": "Al, 2.5 Å from the guest", "at_the_end": {"neighbours": {"Al": {"count": 4, "shortest_Å": 2.73, "mean_Å": 2.83}, "Ti": {"count": 5, "shortest_Å": 2.7, "mean_Å": 2.9}}, "charge_e": -1.15, "volume_Å³": 26.3, "moment_μB": 0.0}, "jump_Å": 2.32, "neighbours_left_behind": 4, "other_atoms_that_moved_over_1_Å": ["Al 3.1"], "band": [[0.0, 0.0], [0.3, 0.3], [0.6, 0.94], [0.7, 1.66], [0.7, 1.02], [0.5, 1.09], [0.8, 1.0], [1.5, 0.49], [1.9, 0.35], [2.0, 0.17], [2.3, 0.09]], "other_bands'_tops_eV": ["1.96", "1.99", "2.28 (unfinished)", "2.61 (unfinished)"], "moved_with_spin": false, "rise_in_the_cell's_pressure_from_start_to_top_GPa": 0.73}, "notes_on_the_results": {"doubts": ["The motion across the top is chiefly that of other atoms, so the barrier of the hopping atom's own step may differ."]}}, {"cell": 1, "took_the_site_of_a_host_atom": "C", "solution_energy_eV": {"r²SCAN": 2.33, "PBEsol": 2.26, "RPBE": 2.31}, "barrier_eV": {"r²SCAN": 1.65, "PBEsol": 1.4, "RPBE": 1.55}, "top_over_the_element_eV": {"r²SCAN": 3.98, "PBEsol": 3.66, "RPBE": 3.87}, "end_over_start_eV": {"r²SCAN": 0.83, "PBEsol": 0.66, "RPBE": 0.72}, "log10_of_the_hop's_rate_per_s": {"100 °C": {"r²SCAN": -9.4, "PBEsol": -6.1, "RPBE": -8.1, "spread": 3.3}, "400 °C": {"r²SCAN": 0.8, "PBEsol": 2.6, "RPBE": 1.5, "spread": 1.8}}, "host_settled_in_another_run_by_eV": {"r²SCAN": 0.41}, "in_r²SCAN": {"start's_distance_from_the_void_Å": 2.1, "at_the_start": {"neighbours": {"Al": {"count": 2, "shortest_Å": 2.71, "mean_Å": 2.74}, "C": {"count": 2, "shortest_Å": 2.41, "mean_Å": 2.45}, "Ti": {"count": 6, "shortest_Å": 2.76, "mean_Å": 2.98}}, "charge_e": null, "moment_μB": 0.0}, "host_atoms_displaced_over_1_Å_at_the_start": {"C": 3, "Ti": 1}, "rise_in_the_cell's_pressure_on_insertion_GPa": 3.16, "estimated_change_at_a_relaxed_volume_eV": {"solution_energy": -0.15, "barrier": 0.05}, "at_the_top": {"neighbours": {"Al": {"count": 4, "shortest_Å": 2.56, "mean_Å": 2.74}, "C": {"count": 2, "shortest_Å": 2.3, "mean_Å": 2.38}, "Ti": {"count": 3, "shortest_Å": 2.6, "mean_Å": 2.91}}, "charge_e": null, "moment_μB": 0.0}, "moving_most_across_the_top": "the guest", "at_the_end": {"neighbours": {"Al": {"count": 6, "shortest_Å": 2.6, "mean_Å": 2.84}, "C": {"count": 1, "shortest_Å": 2.28, "mean_Å": 2.28}, "Ti": {"count": 4, "shortest_Å": 2.81, "mean_Å": 2.89}}, "charge_e": null, "moment_μB": 0.0}, "jump_Å": 3.27, "neighbours_left_behind": 8, "other_atoms_that_moved_over_1_Å": ["Al 1.7", "C 1.5", "C 1.3", "Ti 1.3", "Ti 1.0"], "band": [[0.0, 0.0], [0.4, 0.16], [0.6, 1.2], [0.9, 1.15], [1.9, 1.55], [2.6, 1.18], [3.3, 0.89]], "other_bands'_tops_eV": ["2.22", "2.70", "2.13 (unfinished)", "2.35 (unfinished)", "2.59 (unfinished)"], "moved_with_spin": false, "rise_in_the_cell's_pressure_from_start_to_top_GPa": -0.42}}, {"cell": 2, "solution_energy_eV": {"r²SCAN": 1.12, "PBEsol": 0.95, "RPBE": 1.36}, "barrier_eV": {"r²SCAN": 0.66, "PBEsol": 0.67}, "top_over_the_element_eV": {"r²SCAN": 1.78, "PBEsol": 1.62, "RPBE": 1.9}, "end_over_start_eV": {"r²SCAN": 0.37, "PBEsol": 0.46, "RPBE": 0.36}, "log10_of_the_hop's_rate_per_s": {"100 °C": {"r²SCAN": 4.0, "PBEsol": 3.9, "RPBE": 5.6, "spread": 1.7}, "400 °C": {"r²SCAN": 8.2, "PBEsol": 8.1, "RPBE": 9.1, "spread": 1.0}}, "in_r²SCAN": {"start's_distance_from_the_void_Å": 0.4, "at_the_start": {"neighbours": {"Al": {"count": 6, "shortest_Å": 2.58, "mean_Å": 2.75}, "Ti": {"count": 3, "shortest_Å": 2.74, "mean_Å": 2.81}}, "charge_e": null, "moment_μB": 0.0, "atoms_near": "Al -2.29 0.81 -0.87; Al 0.54 -2.30 -1.27; Al 0.33 -2.06 1.74; Al -0.57 0.51 2.60; Ti 2.06 0.22 -1.80; Al -2.10 -1.80 -0.25; Ti 0.85 2.62 0.61; Ti 2.21 0.40 1.77; C 2.51 1.47 -0.10; Al -0.29 2.26 -1.98; Al 2.79 -2.03 0.11"}, "host_atoms_displaced_over_1_Å_at_the_start": {}, "rise_in_the_cell's_pressure_on_insertion_GPa": 1.59, "estimated_change_at_a_relaxed_volume_eV": {"solution_energy": -0.09, "barrier": -0.02}, "at_the_top": {"neighbours": {"Al": {"count": 4, "shortest_Å": 2.62, "mean_Å": 2.7}, "Ti": {"count": 3, "shortest_Å": 2.58, "mean_Å": 3.13}}, "charge_e": null, "moment_μB": 0.0, "atoms_near": "Ti 2.12 1.02 -1.07; Al -2.05 1.62 0.31; Al -2.27 -1.18 0.72; Al 0.76 -2.62 -0.33; Al 0.30 -1.21 2.47; Al -1.61 0.99 -2.47; Al -1.58 -2.09 -1.69; Al 2.70 -1.32 0.86; Al -0.69 1.17 2.85; Al -0.35 2.99 -1.26; C 2.46 2.15 0.67; Ti 0.63 -0.90 -3.19; Ti 2.11 1.06 2.50; Ti 0.73 3.19 1.28"}, "moving_most_across_the_top": "the guest", "at_the_end": {"neighbours": {"Al": {"count": 5, "shortest_Å": 2.61, "mean_Å": 2.72}, "Ti": {"count": 4, "shortest_Å": 2.69, "mean_Å": 3.06}}, "charge_e": null, "moment_μB": 0.0}, "jump_Å": 2.1, "neighbours_left_behind": 5, "other_atoms_that_moved_over_1_Å": [], "band": [[0.0, 0.0], [0.2, 0.13], [0.6, 0.43], [1.0], [1.4, 0.46], [1.8, 0.33], [2.0, 0.28], [2.1, 0.32], [2.2, 0.11], [2.1, 0.31], [2.1, 0.28]], "band's_warnings": ["neb_end_point"], "other_bands'_tops_eV": ["0.54", "0.64", "1.93 (unfinished)", "1.95 (unfinished)"], "moved_with_spin": false, "rise_in_the_cell's_pressure_from_start_to_top_GPa": 0.15}}, {"cell": 2, "took_the_site_of_a_host_atom": "Al", "doubts": ["Some of these results are doubtful; see the notes after them."], "solution_energy_eV": {"r²SCAN": 1.09, "PBEsol": 1.14, "RPBE": 1.33}, "end_over_start_eV": {"PBEsol": 0.98, "RPBE": 0.95}, "log10_of_the_hop's_rate_per_s": {"100 °C": {"r²SCAN": -2.4, "PBEsol": -3.9, "RPBE": -2.8, "spread": 1.5}, "400 °C": {"r²SCAN": 4.7, "PBEsol": 3.8, "RPBE": 4.4, "spread": 0.9}}, "in_r²SCAN": {"start's_distance_from_the_void_Å": 1.8, "at_the_start": {"neighbours": {"Al": {"count": 5, "shortest_Å": 2.7, "mean_Å": 2.83}, "C": {"count": 1, "shortest_Å": 2.57, "mean_Å": 2.57}, "Ti": {"count": 2, "shortest_Å": 2.72, "mean_Å": 2.8}}, "charge_e": null, "moment_μB": 0.0, "atoms_near": "C -1.82 1.75 0.49; Al 0.05 0.35 -2.67; Ti -2.62 -0.42 0.59; Al 1.68 1.87 -1.23; Al 2.19 -0.76 1.61; Ti -0.36 -2.43 1.53; Al 2.32 -0.90 -1.53; Al 0.09 0.07 2.92; Al -0.36 3.08 0.02; C -0.18 -3.33 -0.31; Al -1.73 1.69 2.48; C -1.71 1.33 -2.82; Al 1.85 2.33 2.00; Ti 0.16 -2.48 -2.59"}, "host_atoms_displaced_over_1_Å_at_the_start": {"Al": 2}, "rise_in_the_cell's_pressure_on_insertion_GPa": 1.91, "estimated_change_at_a_relaxed_volume_eV": {"solution_energy": -0.13, "barrier": -0.1}, "at_the_top": {"neighbours": {"Al": {"count": 7, "shortest_Å": 2.59, "mean_Å": 2.71}, "Ti": {"count": 1, "shortest_Å": 3.01, "mean_Å": 3.01}}, "charge_e": null, "moment_μB": 0.0, "atoms_near": "Al -2.15 -1.40 0.37; Al 1.12 1.21 2.00; Al 0.05 -0.39 -2.60; Al 1.66 2.05 -0.49; Al 0.43 -2.73 0.33; Al -1.87 1.35 1.65; Al 2.67 -0.17 -1.10; Ti -2.17 1.45 -1.50; Al 2.43 -1.17 1.59; C -3.29 -0.57 -1.11"}, "moving_most_across_the_top": "Ti, 7.5 Å from the guest", "at_the_end": {"neighbours": {"Al": {"count": 7, "shortest_Å": 2.6, "mean_Å": 2.71}, "Ti": {"count": 1, "shortest_Å": 3.01, "mean_Å": 3.01}}, "charge_e": null, "moment_μB": 0.0}, "jump_Å": 2.96, "neighbours_left_behind": 5, "other_atoms_that_moved_over_1_Å": ["Al 2.2", "Al 1.5"], "band": [[0.0, 0.0], [0.3, 0.51], [0.5, 0.33], [0.5, 0.76], [0.9, 0.78], [1.8, 0.78], [2.5, 0.76], [2.8, 0.91], [2.9, 1.02], [3.0], [3.0, 0.95]], "other_bands'_tops_eV": ["1.50", "1.53", "1.66", "1.84 (unfinished)"], "moved_with_spin": false, "rise_in_the_cell's_pressure_from_start_to_top_GPa": 0.7}, "notes_on_the_results": {"doubts": ["The motion across the top is chiefly that of other atoms, so the barrier of the hopping atom's own step may differ."]}}, {"cell": 3, "doubts": ["Some of these results are doubtful; see the notes after them."], "solution_energy_eV": {"r²SCAN": 1.04, "PBEsol": 0.82, "RPBE": 1.21}, "barrier_eV": {"r²SCAN": 1.74, "PBEsol": 1.78, "RPBE": 1.56}, "top_over_the_element_eV": {"r²SCAN": 2.78, "PBEsol": 2.6, "RPBE": 2.78}, "end_over_start_eV": {"r²SCAN": 1.51, "PBEsol": 1.66, "RPBE": 1.46}, "log10_of_the_hop's_rate_per_s": {"100 °C": {"r²SCAN": -10.6, "PBEsol": -11.2, "RPBE": -8.2, "spread": 3.0}, "400 °C": {"r²SCAN": 0.1, "PBEsol": -0.2, "RPBE": 1.4, "spread": 1.6}}, "in_r²SCAN": {"start's_distance_from_the_void_Å": 1.3, "at_the_start": {"neighbours": {"Al": {"count": 5, "shortest_Å": 2.52, "mean_Å": 2.82}, "Ti": {"count": 4, "shortest_Å": 2.81, "mean_Å": 3.06}}, "charge_e": null, "moment_μB": 0.0, "atoms_near": "Al 2.48 -0.04 0.44; Al -1.84 -0.46 -1.98; Al -0.74 -1.52 2.17; Ti -2.58 0.40 1.04; Ti -0.89 2.62 -0.63; Al 0.15 -3.01 -0.05; Al 1.89 -1.59 -1.79; C 0.18 2.96 0.93; C 0.81 -0.42 -3.02; Ti -0.12 1.67 2.82; Ti 1.92 1.24 -2.40; C -1.70 0.09 2.97; Al -2.60 -2.23 0.15; C -3.40 -0.61 -0.72"}, "host_atoms_displaced_over_1_Å_at_the_start": {"Al": 1, "C": 2}, "rise_in_the_cell's_pressure_on_insertion_GPa": 0.98, "estimated_change_at_a_relaxed_volume_eV": {"solution_energy": -0.03, "barrier": -0.05}, "at_the_top": {"neighbours": {"Al": {"count": 5, "shortest_Å": 2.71, "mean_Å": 2.78}, "Ti": {"count": 2, "shortest_Å": 2.91, "mean_Å": 2.97}}, "charge_e": null, "moment_μB": 0.0}, "moving_most_across_the_top": "C, 2.8 Å from the guest", "at_the_end": {"neighbours": {"Al": {"count": 6, "shortest_Å": 2.64, "mean_Å": 2.78}, "C": {"count": 1, "shortest_Å": 2.51, "mean_Å": 2.51}, "Ti": {"count": 1, "shortest_Å": 3.29, "mean_Å": 3.29}}, "charge_e": null, "moment_μB": 0.0}, "jump_Å": 2.11, "neighbours_left_behind": 5, "other_atoms_that_moved_over_1_Å": ["Al 2.8", "Al 1.8", "C 1.3", "C 1.1"], "band": [[0.0, 0.0], [0.1, 0.09], [0.2, 0.51], [0.2, 1.34], [0.2, 1.29], [0.3, 1.37], [0.4, 1.73], [0.3, 1.38], [0.6, 1.44], [1.3, 1.56], [2.1, 1.44]], "band's_warnings": ["neb_end_point"], "other_bands'_tops_eV": ["2.32", "2.40", "3.12", "3.69", "2.01 (unfinished)", "3.13 (unfinished)"], "moved_with_spin": false, "rise_in_the_cell's_pressure_from_start_to_top_GPa": 0.65}, "notes_on_the_results": {"doubts": ["The motion across the top is chiefly that of other atoms, so the barrier of the hopping atom's own step may differ."]}}, {"cell": 3, "took_the_site_of_a_host_atom": "Al", "solution_energy_eV": {"r²SCAN": 1.73, "PBEsol": 1.57, "RPBE": 1.8}, "barrier_eV": {"r²SCAN": 0.7, "PBEsol": 0.61, "RPBE": 0.58}, "top_over_the_element_eV": {"r²SCAN": 2.43, "PBEsol": 2.18, "RPBE": 2.39}, "end_over_start_eV": {"r²SCAN": -0.23, "PBEsol": -0.28, "RPBE": -0.21}, "log10_of_the_hop's_rate_per_s": {"100 °C": {"r²SCAN": 3.4, "PBEsol": 4.6, "RPBE": 5.0, "spread": 1.6}, "400 °C": {"r²SCAN": 7.9, "PBEsol": 8.6, "RPBE": 8.8, "spread": 0.9}}, "host_settled_by_eV": {"r²SCAN": 0.08}, "in_r²SCAN": {"start's_distance_from_the_void_Å": 1.4, "at_the_start": {"neighbours": {"Al": {"count": 5, "shortest_Å": 2.72, "mean_Å": 2.8}, "C": {"count": 1, "shortest_Å": 2.45, "mean_Å": 2.45}, "Ti": {"count": 6, "shortest_Å": 2.96, "mean_Å": 3.08}}, "charge_e": null, "moment_μB": 0.0, "atoms_near": "C -0.78 0.08 -2.33; Al 2.60 0.63 -0.47; Al -0.04 0.27 2.70; Al 0.37 2.74 -0.55; Al -0.20 -2.85 -0.06; Al 0.00 -1.67 -2.34; Ti -2.29 -1.18 -1.46; Ti 1.99 -1.19 1.96; Ti -1.80 2.00 1.43; Ti 1.11 0.71 -2.79; Ti -1.88 1.71 -1.83; Ti -2.31 -1.65 1.56; C -3.10 0.55 -0.77; C -2.00 0.07 2.63; Ti 1.98 2.02 2.15; Ti 2.50 -2.27 -1.18"}, "host_atoms_displaced_over_1_Å_at_the_start": {"Al": 2, "C": 2, "Ti": 2}, "rise_in_the_cell's_pressure_on_insertion_GPa": 2.3, "estimated_change_at_a_relaxed_volume_eV": {"solution_energy": -0.17, "barrier": -0.05}, "at_the_top": {"neighbours": {"Al": {"count": 5, "shortest_Å": 2.57, "mean_Å": 2.83}, "Ti": {"count": 4, "shortest_Å": 2.77, "mean_Å": 2.88}}, "charge_e": null, "moment_μB": 0.0}, "moving_most_across_the_top": "Al, 3.0 Å from the guest", "at_the_end": {"neighbours": {"Al": {"count": 5, "shortest_Å": 2.54, "mean_Å": 2.77}, "Ti": {"count": 6, "shortest_Å": 2.97, "mean_Å": 3.08}}, "charge_e": null, "moment_μB": 0.0}, "jump_Å": 2.66, "neighbours_left_behind": 6, "other_atoms_that_moved_over_1_Å": ["Al 2.7", "Al 2.6", "Al 2.6"], "band": [[0.0, 0.0], [0.3, 0.16], [0.5, 0.4], [0.8, 0.61], [0.9, 0.53], [1.3, 0.63], [1.6, 0.75], [1.8, 0.57], [2.1, 0.13], [2.4, -0.13], [2.7, -0.23]], "other_bands'_tops_eV": ["0.76", "0.76", "0.76", "0.97", "1.30 (unfinished)"], "moved_with_spin": false, "rise_in_the_cell's_pressure_from_start_to_top_GPa": 0.32}}], "run_times": ["a search for paths on the learned potential PET-MAD-S 1.6 (111 atoms): 4,283 s on 16 vCPUs (AMD EPYC).", "r²SCAN relaxations and elastic bands in our DFT code, for a guest in a void, 12 runs (111 atoms): 598 to 2,097 s each on 16 vCPUs (AMD EPYC 9755, Intel Xeon, Intel Xeon 6975P-C).", "searches for saddles and their ends with a learned potential, and not DFT, 7 runs (111 atoms): 36 to 162 s each on one shared H100.", "searches for lower electronic states, and single points in r²SCAN, PBEsol and RPBE, in our DFT code, 2 runs (111 atoms): 1,289 to 2,591 s each on 16 vCPUs (AMD EPYC, AMD EPYC 9755).", "searches for lower electronic states, and single points in r²SCAN, PBEsol and RPBE, in our DFT code, 5 runs (110 to 111 atoms): 29 to 96 s each on one H100.", "r²SCAN relaxations and elastic bands in our DFT code, for a guest in a void, 3 runs (111 atoms): 51 to 88 s each on one H100.", "a search for paths on the learned potential PET-MAD-S 1.6, 2 runs (111 atoms): 1,535 to 1,874 s each on 4 vCPUs (AMD EPYC, Intel Xeon).", "r²SCAN relaxation of an element's crystal in our DFT code (1 atoms): 19 s on 8 vCPUs (AMD EPYC).", "PBEsol relaxation of an element's crystal in our DFT code (1 atoms): 16 s on 8 vCPUs (AMD EPYC).", "RPBE relaxation of an element's crystal in our DFT code (1 atoms): 20 s on 8 vCPUs (AMD EPYC).", "searches for lower electronic states, and single points in r²SCAN, PBEsol and RPBE, in our DFT code, 3 runs (110 atoms): 23 to 27 s each on one H200."]}